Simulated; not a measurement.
{"formula": "Gd3Os4Ge13", "space_group": "Pm-3n", "property": "magnetic ground state among collinear orders", "method": {"name": "r²SCAN", "program": "dft", "known_error": "On compounds whose moments are Gd's in our tests, it told rightly whether a magnet has a net moment or is an antiferromagnet in 74 of 88, and gave a net moment to 14 of the 68 antiferromagnets. Its competing phases and elements may have used any of our builds. Put on one zero, their energies agreed within 0.13 meV per atom in nine of ten, but about one magnetic run in fifty ended in another state."}, "notes": ["The moments are spins alone, and a site's is that within a sphere whose radius is about 0.4 of its atom's shortest bond.", "The values with spin–orbit coupling rest on a further run, with no atom moved and the spins started along c. All the others leave it out.", "r²SCAN can choose the wrong magnetic order in a metal."], "caution": "Some of these results are doubtful; see the notes after them.", "values": {"magnetic_order": "antiferromagnetic", "kind_of_order_is_decided_in_this_method": false, "net_moment_μB_per_formula_unit": 0.0, "site_moments_μB": {"Gd": [7.07, -7.07], "Os": 0.0}, "with_spin_orbit": {"sizes_of_spin_moments_μB": {"Gd": 7.04}}, "without_it_on_the_same_k_points": {"sizes_of_spin_moments_μB": {"Gd": 7.07}}, "list_of_orders": [{"order": "the ground state's order (spins opposed in all of the Gd–Gd pairs at 4.53 Å and half at 5.54 Å)", "energy_meV_per_magnetic_atom": -3.2}, {"order": "spins opposed in 2/3 of the Gd–Gd pairs at 4.53 Å and 2/3 at 5.54 Å", "energy_meV_per_magnetic_atom": -2.8}, {"order": "spins opposed in half of the Gd–Gd pairs at 4.53 Å and half at 5.54 Å", "energy_meV_per_magnetic_atom": -2.5}, {"order": "spins opposed in 2/3 of the Gd–Gd pairs at 4.53 Å and half at 5.54 Å", "energy_meV_per_magnetic_atom": -2.3}, {"order": "parallel spins", "energy_meV_per_magnetic_atom": 0}]}, "structure": {"cell": {"a": 9.054}, "sites": [["Gd", "6c", 0.25, 0, 0.5], ["Os", "8e", 0.25, 0.25, 0.25], ["Ge", "2a", 0, 0, 0], ["Ge", "24k", 0, 0.1442, 0.294]], "relaxed_in": "r²SCAN", "starting_structure": "a calculated one from the Materials Project"}, "ground_state": {"method": "r²SCAN", "program": "dft", "energy_above_hull_meV_per_atom": 44}, "notes_on_the_results": {"notes": ["By their coarse meshes of k-points, the list's energies can be several meV off.", "The magnetic order is undecided, since the lowest states are too close to rank with confidence. One of them has a net moment of 7.0 μB per formula unit, and the values are for another. Spins are opposed in all of the Gd–Gd pairs at 4.53 Å and in half at 5.54 Å. The spins form alternating (111) layers, 2.6 Å apart.", "This is the lowest state found from eight collinear starts. The list's distances and energies, per Gd, are from rougher runs with fewer k-points, on the structure relaxed from parallel spins. With the full k-points, and relaxed only where that promised a gain, this state lies 3.4 meV per Gd below parallel spins. Relaxing this order promised next to no gain, so its structure is the one to which the parallel start relaxed. The list leaves out further states, from −1.4 up."]}}